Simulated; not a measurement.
{"formula": "SrRhPdSi2", "space_group": "I-4m2", "property": "electric field gradients and quadrupole couplings", "method": {"name": "r²SCAN", "program": "our DFT code", "known_error": "In our tests on 74 crystals, 83 quadrupole couplings of various elements lay typically 10% from the measured ones, and within 25% four times in five, though small ones can be far off."}, "notes": ["The gradients are for atoms at rest. Vzz is the tensor's principal value of largest size. A coupling is the size of eQVzz/h, for the isotope's tabulated quadrupole moment Q (Stone, IAEA, INDC(NDS)-0833, 2021).", "The gradient at Pd is what is left of large parts that cancel. In our repeats of gradients over 0.3 × 10²¹ V/m² that passed our other checks, our DFT code's and VASP's sizes differed by over a quarter at 3 of 36 sites of Pd and 12 of 55 of Pt."], "caution": "Some of these results are doubtful; see the notes after them.", "values": {"sites": {"Sr": {"Vzz_1e21_V_per_m2": -2.68, "asymmetry": 0.0, "isotope": "87Sr", "quadrupole_coupling_size_MHz": 19.8, "highest_NQR_line_MHz": 3.3}, "Rh": {"Vzz_1e21_V_per_m2": -4.24, "asymmetry": 0.0}, "Pd": {"Vzz_1e21_V_per_m2": 2.42, "asymmetry": 0.0, "Vzz_axis": "along c", "isotope": "105Pd", "quadrupole_coupling_size_MHz": 38.6, "highest_NQR_line_MHz": 11.6}, "Si": {"Vzz_1e21_V_per_m2": 1.84, "asymmetry": 0.94}}}, "structure": {"cell": {"a": 4.198, "c": 10.264}, "sites": [["Sr", "2a", 0, 0, 0], ["Rh", "2c", 0, 0.5, 0.25], ["Pd", "2d", 0, 0.5, 0.75], ["Si", "4e", 0, 0, 0.3705]], "relaxed_in": "r²SCAN", "starting_structure": "a calculated one from the Open Quantum Materials Database"}, "ground_state": {"method": "r²SCAN", "program": "our DFT code", "energy_above_hull_meV_per_atom": 45, "magnetic_order": "none"}, "notes_on_the_results": {"notes": ["By Löwdin's projections, Pd's d orbitals hold 9.23 electrons, and dxy + dx²−y² − (dxz + dyz)/2 − dz² is −0.04, with z along the axis of Vzz. These counts move charge from anions to cations, so they compare only between sites with like neighbours, and to about 0.03 electron. A positive imbalance makes Vzz more positive, but uneven p orbitals, which aren't counted, often outweigh it.", "At Sr, Rh and Si, a coarser mesh of k-points may change the gradient by up to a quarter, or by 0.04 × 10²¹ V/m² where it is small.", "Where the asymmetry is near 1, Vzz's sign and axis say little."]}, "run_times": {"this_property": ["Our DFT code, r²SCAN single point with electric field gradients, 2 runs (5 atoms): 17 s (2,025 k-points) and 31 s (4,608 k-points) on 4 vCPUs (AMD EPYC).", "Our DFT code, r²SCAN single point (5 atoms, 972 k-points): 14 s on 4 vCPUs (AMD EPYC).", "Together these used 4.1 vCPU-minutes."]}}